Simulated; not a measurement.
{"formula": "CuNb2O6", "space_group": "Pbcn", "property": "surface energy and band edges", "of": {"face": "(0 1 0)", "termination": "Cu, with 4 O at 1.49 Å, 2 O at 1.69 Å and 2 Nb at 1.99 Å beneath it as cut"}, "method": {"name": "r²SCAN on a slab, with HSE06 for the band edges that are marked so", "program": "dft"}, "notes": ["The cut isn't flat, but goes round some atoms.", "The cut breaks 11.0 Cu–O (1.97 to 2.44 Å) and 11.0 Nb–O (2.08 to 2.29 Å) bonds per nm², for the two new faces together.", "The slab is bare and stoichiometric. A learned potential (PET-OMat) chose its cut and starting positions, from which r²SCAN relaxed it, with its middle held.", "The remaining notes are on the crystal's structure and ground state.", "r²SCAN can choose the wrong magnetic order, or give one to a crystal that really has none."], "caution": "Some of these results are doubtful; see the notes after them.", "values": {"surface_energy_J_per_m2": null, "ionisation_energy_eV": null, "electron_affinity_eV": null}, "structure": {"cell": {"a": 14.133, "b": 5.605, "c": 5.138}, "sites": [["Cu", "4c", 0, 0.1694, 0.25], ["Nb", "8d", 0.1594, 0.3151, 0.7106], ["O", "8d", 0.0843, 0.09, 0.8449], ["O", "8d", 0.0919, 0.399, 0.3918], ["O", "8d", 0.2408, 0.3687, 0.0366]], "relaxed_in": "r²SCAN", "starting_structure": "a measured one from the Crystallography Open Database", "slab": {"atoms": 108, "thickness_A": 16.8, "surface_cell": {"a": 5.14, "b": 14.13, "gamma": 90.0}}}, "ground_state": {"method": "r²SCAN", "program": "dft", "energy_above_hull_meV_per_atom": 6, "magnetic_order": "antiferromagnetic"}, "notes_on_the_results": {"notes": ["The slab, or the cell that it's set against, may not have kept the crystal's state of spins and orbitals, since the slab has under a quarter of that cell's gap. So its figures are unreliable, and none is given as a value.", "The remaining notes are on the crystal's structure and ground state.", "Without a U, the gap in r²SCAN of a compound with moments on an open d shell can be several times too narrow."], "on_the_method": {"known_error": "None applies, since it gives no value."}}, "run_times": {"this_property": ["The learned potential PET-OMat, first guess at the structure, which DFT may not use (36 atoms): 11 s on 4 vCPUs (Intel Xeon).", "The learned potential PET-OMat, screening and relaxations of candidate slabs, 4 runs: from 3.1 min (at most 96 atoms, 1 face) to 15 min (at most 200 atoms, 9 faces) on 16 vCPUs (AMD EPYC), summing to 28 min.", "r²SCAN relaxation in a fixed cell, 8 runs (spin-polarised, cell with vacuum): from 3.2 min (36 atoms, 12 k-points, 10 steps) to 83 min (108 atoms, 10 k-points, 11 steps) on 16 vCPUs (AMD EPYC), summing to 4.7 h.", "r²SCAN relaxation in a fixed cell (108 atoms, 24 k-points, spin-polarised, cell with vacuum, 10 steps): 2.6 h on 32 vCPUs (AMD EPYC).", "r²SCAN single point, 14 runs (spin-polarised): from 41 s (36 atoms, 32 k-points) to 81 min (72 atoms, 44 k-points, cell with vacuum) on 16 vCPUs (AMD EPYC), summing to 2.4 h.", "r²SCAN single point (108 atoms, 44 k-points, spin-polarised, cell with vacuum): 44 min on 32 vCPUs (AMD EPYC).", "r²SCAN single point with band energies, 3 runs (spin-polarised, cell with vacuum): from 17 min (72 atoms, 16 k-points, bands at 38 k-points) to 48 min (108 atoms, 12 k-points, bands at 22 k-points) on 16 vCPUs (AMD EPYC), summing to 87 min.", "r²SCAN single point with band energies (36 atoms, 18 k-points, bands at 1 k-point, spin-polarised): 63 s on 4 vCPUs (AMD EPYC).", "HSE06 single point with band energies (36 atoms, 18 k-points, bands at 2 k-points, spin-polarised): 12 min on 16 vCPUs (AMD EPYC).", "HSE06 single point, 2 runs (spin-polarised, cell with vacuum): 13 min (36 atoms, 9 k-points) and 57 min (72 atoms, 3 k-points) on 16 vCPUs (AMD EPYC).", "HSE06 single point (72 atoms, 8 k-points, spin-polarised, cell with vacuum): 6.7 h on 32 vCPUs (AMD EPYC).", "r²SCAN relaxation in a fixed cell, with its SCF unconverged (108 atoms, 24 k-points, spin-polarised, cell with vacuum): 52 min on 32 vCPUs (AMD EPYC).", "r²SCAN relaxation in a fixed cell, out of memory (108 atoms, 24 k-points, spin-polarised, cell with vacuum): 11 s on 32 vCPUs (AMD EPYC).", "Together these used 516 vCPU-hours.", "These runs were for 4 cuts of its faces together."]}}